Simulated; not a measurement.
{"formula": "Na4PaO5", "space_group": "I4/m", "property": "plasma frequency and Fermi velocity", "method": {"name": "r²SCAN", "program": "The DFT code and BoltzTraP2 26.3.1", "known_error": "In our tests on 28 metals, its plasma frequencies missed the measured ones by 13% in the median and were mostly too high, most of all in the magnets Fe and FeSn, at 1.7 and 2.6 times the measured."}, "notes": ["BoltzTraP2 interpolated the bands from 282 irreducible k-points. The sums over the Fermi surface are at 300 K, without spin–orbit coupling. The plasma frequency is Drude's, unscreened. All electrons are taken to have one mean free path λ, which isn't calculated. Correlations that make electrons heavier are left out.", "In reality an actinide's 5f bands are much changed by spin–orbit coupling and by correlation, which are left out, so these figures are only a rough guide wherever those bands reach the Fermi level.", "These are the figures of the magnetic order that is given, and can change much with that order.", "The remaining notes are on the crystal's structure and ground state.", "Few compounds of Pa have been made, so a missing competing phase is likelier than usual.", "Without a U, r²SCAN can turn an insulating oxide or halide with moments into a metal.", "r²SCAN can give a metal moments that are too large, or that the real one lacks, and can choose the wrong order."], "caution": "The crystal's structure or ground state is in some doubt; see the notes after the results.", "structure": {"cell": {"a": 7.523, "c": 4.681}, "sites": [["Na", "8h", 0.1939, 0.4066, 0], ["Pa", "2a", 0, 0, 0], ["O", "2b", 0, 0, 0.5], ["O", "8h", 0.0829, 0.7349, 0]], "relaxed_in": "r²SCAN", "starting_structure": "a calculated one from the Alexandria database"}, "values": {"plasma_frequency_eV": 1.08, "rms_fermi_velocity_1e5_m_per_s": 1.01, "resistivity_times_mean_free_path_1e-16_ohm_m2": 47.7, "spin_polarisation_of_current_percent": -100}, "ground_state": {"method": "r²SCAN", "program": "dft", "energy_above_hull_meV_per_atom": 40, "magnetic_order": "ferromagnetic"}, "notes_on_the_results": {"notes": ["The resistivity times λ is 50.1 × 10⁻¹⁶ Ω m² in the ab plane and 43.6 along c, with a harmonic mean of 47.7.", "The mean plasma frequency is 0.00 eV for the majority spin and 1.08 eV for the minority spin, which add in squares. In these sums the two spins have 0.00 and 0.57 states per eV and atom. With one relaxation time, the current's spin polarisation is 100%, in favour of the minority spin.", "The remaining notes are on the crystal's structure and ground state.", "Spin–orbit coupling takes the ground state's density of states at the Fermi level from 0.51 to 0.24 per eV per atom. So large a change may come from a sharp peak, and is then unreliable."]}, "run_times": {"this_property": ["r²SCAN single point with band energies, 3 runs (10 atoms, 768 k-points, spin-polarised): from 19 s (bands at 282 k-points) to 26 s (bands at 320 k-points) on 16 vCPUs (Intel Xeon), summing to 68 s.", "BoltzTraP2, band interpolation and Boltzmann transport, 2 runs (10 atoms, 7 bands): 4 s (96 irreducible k-points) and 4 s (282 irreducible k-points) on 4 vCPUs (AMD EPYC).", "Together these used 19 vCPU-minutes."]}}